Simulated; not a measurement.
{"formula": "Sr21In8Pb7", "space_group": "Fm-3m", "property": "magnetic moments under pressure", "method": {"name": "r²SCAN, from cells of slightly less and more volume with the shape and atoms relaxed, at 0 K", "program": "dft", "known_error": "In our tests of r²SCAN on three strongly magnetic metals, the net moment's fall with pressure was within 12% of the measured one in two of them, but three times too small in YFe₂, and in 29 crystals whose d ln m/d ln V was 1 or more, another meta-GGA found no magnetic order in half, and typically differed by a factor of two in the rest."}, "notes": ["The values leave out spin–orbit coupling."], "caution": "The crystal's structure or ground state is in some doubt; see the notes after the results.", "structure": {"cell": {"a": 17.562}, "sites": [["Sr", "4a", 0, 0, 0], ["Sr", "32f", 0.1282, 0.1282, 0.1282], ["Sr", "48i", 0.5, 0.1581, 0.1581], ["In", "32f", 0.3105, 0.3105, 0.3105], ["Pb", "4b", 0.5, 0.5, 0.5], ["Pb", "24e", 0.2124, 0, 0]], "relaxed_in": "r²SCAN", "starting_structure": "a calculated one from the Materials Project"}, "values": {"log_moment_slope_with_log_volume": null, "hydrostatic_bulk_modulus_GPa": 29.4}, "ground_state": {"method": "r²SCAN", "program": "dft", "energy_above_hull_meV_per_atom": 6, "magnetic_order": "ferromagnetic"}, "notes_on_the_results": {"notes": ["With 2% less and more volume (steps of 0.02 in ln V), and the shape and atoms relaxed, in the same magnetic order, the pressure changes by +0.61 and −0.56 GPa, which is a bulk modulus of 29.4 GPa.", "The moments are too weak for a slope, at 0.032 μB per atom. From the squeezed cell to the stretched one, the integral of the spin density's size is 0.027, 0.032 and 0.036 μB per atom.", "The remaining notes are on the crystal's structure and ground state.", "DFT often gives a metal weak moments that the real one lacks, so this one's may not be real.", "The ground state's Fermi level lies less than 0.1 eV below a gap of about 0.7 eV, with 2 holes between them for every 36 atoms.", "The moments vanish in a run with spin–orbit coupling, so the magnetic order that is given may exist only without it."]}, "run_times": {"this_property": ["r²SCAN relaxation in a fixed cell, 3 runs (36 atoms, 4×4×4 k-mesh, spin-polarised): from 93 s (4 steps) to 2.0 min (3 steps) on 16 vCPUs, summing to 5.2 min."]}}